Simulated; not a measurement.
{"formula": "Sc6Co2Ru", "space_group": "Immm", "property": "magnetic ground state among collinear orders", "method": {"name": "r²SCAN", "program": "dft", "known_error": "On metals of V to Ni other than oxides and halides in our tests, it told rightly whether a magnet has a net moment or is an antiferromagnet in 82 of 96, made strong magnets' net moments 14% too large on average, and gave moments to 13 of 22 that have no magnetic order. Its competing phases and elements may have used any of our builds. Put on one zero, their energies agreed within 0.13 meV per atom in nine of ten, but about one magnetic run in fifty ended in another state."}, "notes": ["The moments are spins alone, and a site's is that within a sphere whose radius is about 0.4 of its atom's shortest bond.", "A label such as Sc1 counts that element's sites, in the structure's order.", "Moments that are too large can reverse the polarisation's sign, as they do in iron.", "r²SCAN puts the magnetic metals Cr, Fe and Co too low in energy beside many of their compounds, so one that has been made can seem unstable, most of all where that element is among its competing phases.", "In our tests r²SCAN made most magnetic metals' net moments too large, a few by over half. A weak moment can be several times too large, and even a large one may not be real."], "caution": "Some of these results are doubtful; see the notes after them.", "structure": {"cell": {"a": 8.7, "b": 8.828, "c": 8.796}, "sites": [["Sc", "8l", 0, 0.1948, 0.1712], ["Sc", "8m", 0.3101, 0, 0.2647], ["Sc", "8n", 0.3231, 0.2552, 0], ["Co", "4e", 0.1542, 0, 0], ["Co", "4i", 0, 0, 0.3798], ["Ru", "2b", 0, 0.5, 0.5], ["Ru", "2d", 0.5, 0, 0.5]], "relaxed_in": "r²SCAN", "starting_structure": "a calculated one from the Alexandria database"}, "values": {"magnetic_order": "ferrimagnetic", "kind_of_order_is_decided_in_this_method": false, "net_moment_μB_per_formula_unit": 0.12, "magnetisation_T": 0.008, "site_moments_μB": {"Sc1": -0.14, "Sc2": -0.04, "Sc3": -0.1, "Co1": 0.54, "Co2": 0.8, "Ru2": -0.08}, "spin_polarisation_at_fermi_level_percent": -18, "list_of_orders": [{"order": "parallel spins on Co1 and Co2", "energy_meV_per_magnetic_atom": 0}, {"order": "spins opposed in none of the Co1–Co2 pairs at 3.60 Å, half at 5.45 Å, all of the Co1–Co1 pairs at 6.02 Å and half at 6.45 Å", "energy_meV_per_magnetic_atom": 3.1}, {"order": "spins opposed in none of the Co1–Co2 pairs at 3.60 Å, all at 5.45 Å, none of the Co1–Co1 pairs at 6.02 Å and all at 6.45 Å", "energy_meV_per_magnetic_atom": 11.9}]}, "ground_state": {"method": "r²SCAN", "program": "dft", "energy_above_hull_meV_per_atom": 56}, "notes_on_the_results": {"notes": ["By their coarse meshes of k-points, the list's energies can be several meV off.", "The polarisation is averaged over about 0.1 eV, and is negative since it favours the minority spin.", "The magnetic order is undecided, since the lowest states are too close to rank with confidence. The values are for one of them. The sites' moments are largely cancelled by an opposed spin that is spread over the other atoms and between them.", "This is the lowest state found from 20 collinear starts. The list's distances and energies, per Co, are from rougher runs with fewer k-points, on the structure relaxed from parallel spins. With the two compared states relaxed and with the full k-points, the best other state whose large spins aren't parallel lies 0.8 meV per Co higher. The list leaves out further states, from +14.2 up."]}}